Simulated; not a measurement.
{"formula": "MnNbVSe4", "space_group": "Cm", "property": "plasma frequency and Fermi velocity", "method": {"name": "r²SCAN", "program": "The DFT code and BoltzTraP2 26.3.1", "known_error": "In our tests on 28 metals, its plasma frequencies missed the measured ones by 13% in the median and were mostly too high, most of all in the magnets Fe and FeSn, at 1.7 and 2.6 times the measured."}, "notes": ["BoltzTraP2 interpolated the bands from 1099 irreducible k-points. The sums over the Fermi surface are at 300 K, without spin–orbit coupling, averaged over magnetic domains. The plasma frequency is Drude's, unscreened. All electrons are taken to have one mean free path λ, which isn't calculated. Correlations that make electrons heavier are left out.", "These are the figures of the magnetic order that is given, and can change much with that order.", "The remaining notes are on the crystal's structure and ground state.", "r²SCAN can give a metal moments that are too large, or that the real one lacks, and can choose the wrong order."], "caution": "Some of these results are doubtful; see the notes after them.", "structure": {"cell": {"a": 13.797, "b": 3.603, "c": 6.369, "beta": 115.56}, "sites": [["Mn", "2a", 0, 0, 0], ["Nb", "2a", 0.2528, 0, 0.2898], ["V", "2a", 0.7463, 0, 0.698], ["Se", "2a", 0.115, 0, 0.4513], ["Se", "2a", 0.3617, 0, 0.0097], ["Se", "2a", 0.6379, 0, 0.9614], ["Se", "2a", 0.8871, 0, 0.5385]], "relaxed_in": "r²SCAN", "starting_structure": "a calculated one from the Open Quantum Materials Database"}, "values": {"plasma_frequency_eV": 0.4, "rms_fermi_velocity_1e5_m_per_s": 0.99, "resistivity_times_mean_free_path_1e-16_ohm_m2": 354, "lowest_plasma_frequency_eV": 0.36, "highest_plasma_frequency_eV": 0.43, "resistivity_times_mean_free_path_along_best_axis_1e-16_ohm_m2": 315, "resistivity_times_mean_free_path_along_worst_axis_1e-16_ohm_m2": 407}, "ground_state": {"method": "r²SCAN", "program": "dft", "energy_above_hull_meV_per_atom": 73, "magnetic_order": "antiferromagnetic"}, "notes_on_the_results": {"notes": ["The plasma frequency is 0.43 eV along b, 0.40 at 5° from c and 0.36 at 5° from the normal to the bc plane, with a root mean square of 0.40. On their own k-mesh, these sums have 0.13 states per eV and atom at the Fermi level.", "The resistivity times λ is 315 × 10⁻¹⁶ Ω m² along b, 352 at 16° from c and 407 at 16° from the normal to the bc plane, with a harmonic mean of 354.", "In this method it has few carriers, whose number rests on a slight overlap of the bands, so these figures are only rough.", "The remaining notes are on the crystal's structure and ground state.", "In its magnetic order, a distortion strains the crystal by up to 0.3% and shifts atoms by up to 0.02 Å, which is averaged out in the structure that is given.", "The ground state's bands, in r²SCAN, touch or overlap only slightly, and that functional can close a real gap."]}, "run_times": {"this_property": ["r²SCAN single point with band energies, 6 runs (14 atoms, 384 k-points, spin-polarised): from 1.8 min (bands at 172 k-points) to 3.9 min (bands at 549 k-points) on 16 vCPUs (AMD EPYC), summing to 19 min.", "BoltzTraP2, band interpolation and Boltzmann transport, 3 runs (14 atoms, 6 bands): from 5 s (172 irreducible k-points) to 7 s (1,099 irreducible k-points) on 4 vCPUs (AMD EPYC), summing to 17 s.", "Together these used 5.0 vCPU-hours."]}}